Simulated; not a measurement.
{"formula": "Na3V5O14", "space_group": "P31m", "property": "refractive index and optical absorption", "method": {"name": "r²SCAN by independent particles, moved to HSE06's gap, without excitons, local fields, phonons or spin–orbit coupling", "program": "dft", "known_error": "In our tests on 54 crystals with direct gaps over 1.2 eV, it missed the refractive index measured below the gap by 3% on average, while Abbe numbers were about a quarter too high, and absorption near the edge was often only half the measured."}, "notes": ["The onsets share the error of HSE06's gap. In our tests on 25 oxides of early transition metals to which it gave 2 to 4 eV, HSE06 missed the measured gap, mostly an edge of absorption, by 0.4 eV on average, and was usually too wide.", "The remaining notes are on the crystal's structure and ground state.", "In a chromate or an alkali metal's vanadate, the gap in r²SCAN can be too wide, as four were by 15 to 23% in our tests."], "structure": {"cell": {"a": 8.621, "c": 4.78}, "sites": [["Na", "3c", 0.4094, 0, 0], ["V", "2b", "1/3", "2/3", 0.4016], ["V", "3c", 0.775, 0, 0.3899], ["O", "2b", "1/3", "2/3", 0.7421], ["O", "3c", 0.172, 0, 0.2971], ["O", "3c", 0.7667, 0, 0.7223], ["O", "6d", 0.1666, 0.7027, 0.2709]], "relaxed_in": "r²SCAN", "starting_structure": "a guess, made by putting other elements into another crystal's structure, and relaxing or resizing it with learned potentials"}, "values": {"refractive_index_at_long_wavelengths": 2.04, "electronic_permittivity": 4.15, "refractive_index_at_589_nm": 2.13, "refractive_index_at_589_nm_by_polarisation": {"across c": 2.17, "along c": 2.06}, "birefringence_at_long_wavelengths": 0.053, "birefringence_at_589_nm": 0.105, "abbe_number": 14, "onset_of_direct_absorption_at_1_per_μm_eV": 3.7, "onset_above_band_gap_eV": 0.06, "onset_of_direct_absorption_at_10_per_μm_eV": 3.84, "direct_absorption_at_589_nm_per_μm": 0, "efficiency_of_an_ideal_solar_cell_0.5_μm_thick_by_direct_absorption_percent": 0.5}, "ground_state": {"method": "r²SCAN", "program": "dft", "energy_above_hull_meV_per_atom": 51, "magnetic_order": "none"}, "notes_on_the_results": {"notes": ["Every transition is moved up by 1.14 eV, which makes the least direct gap 3.70 eV, as in HSE06. The band gap in HSE06 is 3.64 eV, and without phonons nothing is absorbed between the two.", "The transition across r²SCAN's least direct gap, at Γ, is weak: its Kane energy 2|p|²/m is 0.60 eV, as a mean over polarisations (0.90 across c and 0.00 along c). That is summed over the 2 transitions within about 0.03 eV of the lowest. The first transition at that point whose mean Kane energy is 1 eV or more lies 0.30 eV higher.", "Some polarisation reaches 1 per μm at 3.70 eV, and at 4.00 eV all of them do, a spread of 0.30 eV. By axis, it is first reached at 3.70 eV across c and 4.00 eV along c.", "Up to 11 eV, the mean ε₂, smoothed by 0.1 eV, has peaks of 5.7 at 4.0 eV, 5.2 at 5.6 eV and 5.5 at 8.8 eV."]}, "run_times": {"this_property": ["HSE06 single point with band energies (22 atoms, 45 k-points, bands at 3 k-points): 95 s on 16 vCPUs (Intel Xeon).", "r²SCAN single point with independent-particle optics (22 atoms, 81 k-points, 179 bands, k·p interpolation between the k-points): 2.0 min on 4 vCPUs (Intel Xeon).", "r²SCAN single point with independent-particle optics (22 atoms, 81 k-points, 1 k-point for the optics, 60 empty bands): 68 s on 4 vCPUs (Intel Xeon).", "Together these used 38 vCPU-minutes."]}}